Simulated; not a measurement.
{"title": "The residual resistivity of Mo2N (fcc metal with ordered N in half of its octahedral holes) with Si on sites of Mo, 12.0 for each 100 of all its sites, which is 18% of its Mo sites", "composition, at.%": {"Mo": 54.7, "N": 33.3, "Si": 12.0}, "the perfect crystal": "Mo2N (fcc metal with ordered N in half of its octahedral holes), I4_1/amd (141)", "series": ["The residual resistivity of Mo2N (fcc metal with ordered N in half of its octahedral holes) with Si on sites of Mo", "The residual resistivity of Mo2N (fcc metal with ordered N in half of its octahedral holes) with defects, about 12 for each 100 of all the crystal's sites", "The residual resistivity of nitrides with Si on sites of the other element, about 12 for each 100 of all the crystal's sites"], "method": "The Kubo–Greenwood formula, summed by our own script on the levels and velocities of plane-wave PAW DFT in VASP 6.6.1, in r²SCAN, PBEsol and LDA, all on structures that PBEsol relaxed at 520 eV on 2×2×2 k-points. Each method has one self-consistent run on each cell, on 8 other inequivalent k-points, at 400 eV, with a Gaussian smearing of 0.1 eV and the PBE PAW datasets N, Si and Mo. The runs have no spin, and no moments were tried. A periodic cell conducts perfectly by itself, so each one's conductivity, as a mean over directions, was summed with an added scattering rate η of 0.1 to 0.5 eV (a Lorentzian's half width), and fitted to 1/(ρ + aη) + cη. The result is the cells' mean ρ, and the extrapolation is our own. The atoms are at rest, so it leaves out phonons, as well as grain boundaries, surfaces, spin–orbit coupling and localisation beyond the cell.", "structures found by": "Three supercells of different shapes each had 128 Mo and 64 N sites. In each, 23 random Mo atoms were replaced by Si. Each cell was shaken and relaxed on the learned potential PET-MAD, and PBEsol then relaxed its atoms and its cell. The disorder is frozen in, and wasn't annealed. We didn't calculate whether the crystal would hold so much, or would hold it in this form, so a real film may instead have other defects, clusters or a second phase.", "our tests": "We compared about 680 of our results with about 3 defects for each 100 sites, in PBEsol, with the dilute limit by another method and program, which they needn't match exactly. In hosts with ample carriers, about 530 defects with no spin gave a median of 0.99 times that limit, with four fifths between 0.78 and 1.22 times, and all between 0.3 and 2.5. Another 70 weak scatterers, whose limit is under 5 µΩ·cm, gave 0.8 to 2.3 times, and 34 that were run with spin 0.2 to 1.9. In semimetals and other hosts with few carriers, 46 gave 0.1 to 3.3 times. That leaves out the cases that we call unresolved and ten whose guests lay in another place, and no larger amount was compared. The functionals share these errors, so their spread is no bound on them.", "lab check": "This method narrowly passed its lab check on crystals. r²SCAN (or PBEsol, for three with moments) was off by a factor of 1.32 on average, where our limit for passing is 1.35, against the measured residual resistivities of 21 crystals with 2 to 26% of vacancies or solutes. It gave 0.6 to 1.3 times the measured value, but 3.5 times for one nitride whose perfect crystal is unstable. It put in the right order all ten pairs that differ only in amount, and whose measured values differ by over 20%. None had interstitials or exchanged atoms, and none was of NiAl, TiN, Ru, Mo, Rh or Ir.", "doubts": ["Some of these results are doubtful; see the notes after them."], "results": {"r²SCAN": {"the residual resistivity, in µΩ·cm": 147, "the same from each cell alone, µΩ·cm": [154, 141, 145], "the same from η of 0.2 to 0.6 eV, µΩ·cm": 146, "the same for the perfect crystal, which should give zero, µΩ·cm": 6.6, "states at the Fermi level, per eV and atom": 0.46, "the perfect crystal's states there": 0.51}, "PBEsol": {"the residual resistivity, in µΩ·cm": 139, "the same from each cell alone, µΩ·cm": [147, 133, 137], "the same from η of 0.2 to 0.6 eV, µΩ·cm": 138, "the same for the perfect crystal, which should give zero, µΩ·cm": 7.0, "states at the Fermi level, per eV and atom": 0.5, "the perfect crystal's states there": 0.54}, "LDA": {"the residual resistivity, in µΩ·cm": 138, "the same from each cell alone, µΩ·cm": [146, 133, 136], "the same from η of 0.2 to 0.6 eV, µΩ·cm": 138, "the same for the perfect crystal, which should give zero, µΩ·cm": 7.0, "states at the Fermi level, per eV and atom": 0.5, "the perfect crystal's states there": 0.54}}, "the methods' range, as % of their mean": 6, "the resistivity over the number of defects for each 100 of all the sites, µΩ·cm": {"r²SCAN": 12, "PBEsol": 12, "LDA": 12}, "each element's rough share of the states at the Fermi level within the atoms' spheres, in r²SCAN, %": {"Mo": 91, "N": 6, "Si": 2}, "the relaxed cells, in PBEsol": {"density, g/cm³": 8.66, "the perfect crystal's density, g/cm³": 9.58, "swelling over the perfect crystal with as many sites, % by volume (unsure by 0.5 points or more)": -2.4, "the largest principal strain of any cell against the perfect crystal, at equal volumes, % (unsure by up to 2 points)": 5.2, "rms move of the atoms from their sites, Å": 0.22, "shortest and typical distance from an atom of the first element to the nearest of the second, Å": {"Si–Si": [2.37, 2.83], "Si–N": [1.78, 1.86], "Si–Mo": [2.41, 2.54], "N–N": [2.4, 2.7], "N–Mo": [1.96, 2.08], "Mo–Mo": [2.51, 2.7]}}, "the first cell": {"vectors, Å": [[-6.365, -10.567, -3.842], [10.648, -6.35, -3.881], [2.115, -6.386, 11.66]], "atoms, Å": [["N", 2.16, -14.84, -3.61], ["N", 2.06, -13.17, -1.64], ["N", 2.31, -18.97, 4.18], ["N", 1.9, -16.92, 5.79], ["N", 4.26, -16.93, -0.12], ["N", 4.34, -14.86, 2.12], ["N", 6.35, -14.78, -3.79], ["N", 6.56, -12.7, -1.93], ["N", 6.37, -19.1, 3.89], ["N", 6.4, -16.93, 5.94], ["N", -4.14, -12.6, -0.05], ["N", 6.32, -16.87, -1.87], ["N", -2.21, -10.68, -3.9], ["N", -2.1, -8.5, -1.91], ["N", -2.16, -14.77, 3.89], ["N", -2.17, -12.69, 5.83], ["N", 0.14, -12.85, -0.01], ["N", -0.03, -10.56, 1.85], ["N", 1.95, -10.56, -4.28], ["N", 2.13, -8.53, -2.63], ["N", 2.15, -14.77, 3.7], ["N", 2.08, -12.69, 5.84], ["N", 4.44, -12.79, -0.27], ["N", 4.18, -10.59, 1.77], ["N", 6.43, -10.54, -3.93], ["N", 6.4, -8.5, -1.97], ["N", 6.37, -14.84, 4.01], ["N", 6.26, -12.69, 5.81], ["N", 9.2, -12.59, 0.16], ["N", 8.39, -10.57, 2.06], ["N", -2.04, -10.53, 4.07], ["N", 8.55, -14.83, 2.05], ["N", -0.06, -8.49, 0.0], ["N", 0.11, -6.29, 2.06], ["N", 0.03, -12.88, 7.85], ["N", 0.03, -10.75, 9.47], ["N", 2.08, -10.61, 4.59], ["N", 2.03, -8.23, 5.53], ["N", 4.27, -8.52, -0.05], ["N", 4.27, -6.38, 1.75], ["N", 4.33, -12.63, 7.94], ["N", 2.13, -4.37, -1.87], ["N", 6.23, -10.63, 3.9], ["N", 6.25, -8.47, 5.85], ["N", 8.56, -8.53, 0.04], ["N", 2.15, -16.92, -1.9], ["N", 8.54, -12.67, 8.09], ["N", 0.11, -14.54, -5.78], ["N", 10.51, -10.55, 4.29], ["N", 4.22, -19.02, 2.34], ["N", 0.04, -4.26, -0.14], ["N", 0.03, -2.08, 2.15], ["N", 0.05, -8.37, 8.24], ["N", 10.54, -12.6, 5.96], ["N", 1.93, -6.13, 3.9], ["N", 2.03, -4.12, 5.99], ["N", 4.28, -4.3, -0.1], ["N", -2.13, -12.7, -2.07], ["N", 4.29, -8.43, 7.6], ["N", -2.37, -16.93, 5.79], ["N", 6.34, -6.35, 3.88], ["N", -0.02, -14.79, 1.77], ["N", 2.05, -6.35, 11.38], ["N", 4.35, -14.8, -5.54], ["Si", 2.32, -14.99, -1.72], ["Si", 2.43, -14.76, 1.87], ["Si", 2.12, -19.14, 6.08], ["Si", 4.31, -19.11, 4.19], ["Si", 4.54, -17.05, 5.55], ["Si", 3.91, -12.61, -2.04], ["Si", 1.89, -12.24, -0.1], ["Si", 4.52, -10.59, -3.82], ["Si", 4.09, -15.08, 7.26], ["Si", 0.24, -6.78, 3.96], ["Si", 0.03, -10.2, 7.74], ["Si", 2.28, -8.43, 0.19], ["Si", 2.13, -8.92, 3.81], ["Si", 2.23, -10.79, 6.35], ["Si", 4.13, -4.2, -2.11], ["Si", 10.47, -8.57, 0.15], ["Si", 6.46, -6.6, -1.73], ["Si", 10.55, -10.74, 6.13], ["Si", -4.01, -14.75, 4.04], ["Si", 10.72, -10.48, 2.29], ["Si", 10.59, -14.5, 6.19], ["Si", 2.25, -6.9, 9.6], ["Si", -0.09, -14.87, -0.09], ["Mo", 4.28, -14.64, -3.41], ["Mo", 4.46, -14.86, -0.06], ["Mo", 2.04, -12.69, -3.84], ["Mo", -0.05, -12.68, -2.1], ["Mo", 4.39, -16.98, 1.96], ["Mo", 6.51, -16.86, 0.19], ["Mo", 6.53, -16.96, 3.78], ["Mo", 6.6, -14.8, -1.74], ["Mo", -2.1, -8.49, 0.16], ["Mo", -2.05, -8.41, 3.85], ["Mo", 6.43, -14.76, 1.91], ["Mo", 4.38, -12.69, -5.57], ["Mo", -2.14, -12.81, 7.9], ["Mo", 6.34, -12.69, -3.97], ["Mo", -4.15, -12.6, 2.06], ["Mo", -2.09, -12.62, 0.05], ["Mo", -2.06, -12.64, 3.77], ["Mo", 6.32, -19.17, 1.81], ["Mo", -2.07, -10.58, -1.83], ["Mo", -0.08, -10.68, -3.86], ["Mo", -0.05, -10.56, -0.21], ["Mo", -2.1, -10.58, 1.94], ["Mo", -2.03, -14.81, 6.01], ["Mo", -0.04, -14.83, 3.89], ["Mo", -0.07, -14.9, 7.69], ["Mo", -4.23, -8.48, -1.99], ["Mo", -0.08, -12.69, 2.07], ["Mo", 2.07, -12.62, 3.78], ["Mo", -0.03, -12.82, 5.79], ["Mo", 2.14, -10.51, -2.11], ["Mo", 4.35, -10.67, -0.33], ["Mo", 2.14, -10.65, 1.69], ["Mo", 1.96, -14.84, 5.81], ["Mo", 4.28, -14.99, 4.2], ["Mo", 0.06, -8.51, -2.09], ["Mo", 4.18, -12.8, 1.82], ["Mo", 6.45, -12.7, 0.07], ["Mo", 6.3, -12.71, 3.74], ["Mo", 4.21, -12.86, 5.9], ["Mo", 6.54, -10.61, -1.8], ["Mo", 8.55, -10.49, -3.98], ["Mo", 8.44, -10.64, -0.04], ["Mo", 6.3, -10.64, 1.84], ["Mo", 6.35, -14.76, 6.16], ["Mo", 8.48, -14.76, 4.14], ["Mo", 6.53, -8.44, -4.05], ["Mo", 4.23, -8.65, -2.22], ["Mo", 8.47, -12.67, 2.14], ["Mo", 10.55, -12.62, 3.86], ["Mo", 8.36, -12.68, 5.95], ["Mo", -1.87, -10.57, 6.19], ["Mo", 0.08, -10.71, 3.89], ["Mo", 8.59, -17.07, 5.66], ["Mo", 0.21, -8.48, 2.12], ["Mo", -0.03, -8.26, 5.98], ["Mo", -2.2, -6.39, -1.79], ["Mo", 2.14, -12.81, 7.94], ["Mo", -0.1, -6.37, -0.03], ["Mo", 8.59, -12.68, -1.85], ["Mo", 4.12, -10.7, 3.88], ["Mo", 4.27, -10.57, 7.7], ["Mo", 2.15, -10.83, 9.48], ["Mo", 4.14, -8.5, 2.1], ["Mo", 6.36, -8.5, 0.15], ["Mo", 6.28, -8.48, 3.76], ["Mo", 4.16, -8.31, 5.53], ["Mo", 2.05, -6.62, -1.73], ["Mo", 6.44, -12.54, 7.93], ["Mo", 4.41, -6.38, -0.42], ["Mo", 2.19, -6.3, 1.81], ["Mo", 6.37, -10.55, 5.96], ["Mo", 8.39, -10.56, 4.13], ["Mo", 8.52, -10.56, 7.7], ["Mo", 8.4, -8.47, 2.18], ["Mo", 4.08, -19.02, 0.11], ["Mo", 2.08, -18.97, 2.03], ["Mo", 8.54, -6.32, -3.54], ["Mo", 8.4, -6.38, -0.17], ["Mo", 6.33, -6.48, 1.77], ["Mo", 6.47, -21.22, 4.02], ["Mo", 2.2, -14.77, -5.75], ["Mo", 0.0, -4.18, 1.93], ["Mo", 2.16, -4.24, 0.17], ["Mo", 2.23, -4.11, 3.8], ["Mo", 2.14, -8.57, 7.6], ["Mo", -0.07, -2.17, -0.01], ["Mo", 8.54, -8.54, -2.05], ["Mo", 2.13, -6.24, 6.02], ["Mo", 4.16, -6.28, 3.87], ["Mo", 4.23, -6.35, 7.53], ["Mo", 4.31, -4.24, 2.06], ["Mo", 0.07, -14.86, -3.74], ["Mo", -2.12, -14.73, 1.81], ["Mo", 4.19, -8.59, 9.7], ["Mo", 6.4, -8.51, 7.96], ["Mo", -2.14, -12.75, -4.21], ["Mo", -4.23, -12.7, -2.08], ["Mo", -0.08, -16.96, 2.1], ["Mo", 2.13, -16.66, 0.23], ["Mo", 2.05, -16.87, 3.8], ["Mo", -0.14, -16.88, 5.71], ["Mo", 4.32, -16.84, -5.76], ["Mo", -4.28, -10.54, -3.79], ["Mo", -4.1, -10.56, -0.05], ["Mo", 4.27, -17.17, -2.21]]}, "notes_on_the_results": {"doubts": ["Even with no defects, the shaken crystal's atoms ended 0.11 Å (rms) from the sites that another functional gave, so the host is unstable, or its structure depends on the functional. Its own distortion is in these values and in the perfect crystal's.", "Even the perfect crystal changed its shape by 3% as it relaxed, from the one that another functional gave, and so may no longer have the named structure.", "A cell changed its shape by 5%, which a film's surroundings might not allow."]}, "run_times": ["relaxations with the learned potential PET-MAD, and not DFT, 4 runs (192 atoms): 38 to 88 s each on 4 vCPUs (AMD EPYC).", "PBEsol relaxation, in VASP, 9 runs (192 atoms): 1,771 to 7,077 s each on 32 vCPUs (AMD EPYC, Intel Xeon).", "r²SCAN single point with optical matrix elements, in VASP, 6 runs (192 atoms): 1,246 to 2,109 s each on 32 vCPUs (AMD EPYC).", "PBEsol single point with optical matrix elements, in VASP, 6 runs (192 atoms): 1,009 to 1,668 s each on 32 vCPUs (AMD EPYC).", "LDA single point with optical matrix elements, in VASP, 6 runs (192 atoms): 1,102 to 1,609 s each on 32 vCPUs (AMD EPYC, Intel Xeon)."]}